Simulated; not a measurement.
{"formula": "YRuSb2", "space_group": "P4/nmm", "property": "Mössbauer parameters", "of": {"nucleus": "99Ru"}, "method": {"name": "r²SCAN", "program": "dft", "known_error": "In our tests its isomer shifts missed 11 measured ones by 0.06 mm/s on average, of a range of 1.9."}, "notes": ["The parameters are for atoms at rest. Velocities are for the γ ray of 89.4 keV.", "The isomer shift is against Ru metal, from the density at the nucleus by a straight line that is fitted to the measured shifts of 11 sites. Four of those are complex ions, which we calculated in salts of our own choice.", "The values leave out spin–orbit coupling."], "structure": {"origin_choice": 2, "cell": {"a": 4.384, "c": 9.589}, "sites": [["Y", "2c", 0.25, 0.25, 0.244], ["Ru", "2a", 0.75, 0.25, 0], ["Sb", "2b", 0.75, 0.25, 0.5], ["Sb", "2c", 0.25, 0.25, 0.8515]], "relaxed_in": "r²SCAN", "starting_structure": "a calculated one from the Alexandria database"}, "values": {"sites": {"Ru": {"isomer_shift_mm_per_s": -0.58, "quadrupole_coupling_mm_per_s": 0}}}, "ground_state": {"method": "r²SCAN", "program": "dft", "energy_above_hull_meV_per_atom": 83, "magnetic_order": "none"}, "notes_on_the_results": {"notes": ["By Löwdin's projections, Ru's d orbitals hold 7.63 electrons. These counts move charge from anions to cations, so they compare only between sites with like neighbours, and to about 0.03 electron."]}, "run_times": {"this_property": ["r²SCAN single point with electric field gradients (8 atoms, 2,028 k-points): 7 s on 16 vCPUs (AMD EPYC).", "r²SCAN single point with electric field gradients (8 atoms, 1,024 k-points): 19 s on 4 vCPUs (AMD EPYC).", "r²SCAN single point (8 atoms, 486 k-points): 21 s on 4 vCPUs (AMD EPYC).", "Together these used 4.5 vCPU-minutes."]}}